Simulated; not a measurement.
{"formula": "BaCu2GeS4", "space_group": "P3_121", "property": "doping limits", "method": {"name": "r²SCAN supercells of the charged native defects, at one k-point, corrected for their size, and set against HSE06's band edges", "program": "VASP 6.6.1, with our DFT code for the band edges and the permittivity, and pydefect 0.10.1 for the correction", "known_error": "Where two crystals' limits differed by 0.75 eV or more, the one with the lower value had reached the higher measured carrier density in 26 of 26 p-type pairs, mostly against three oxides, and 36 of 47 n-type ones, and in wide gaps the limits can be too hopeful by 0.7 eV or more."}, "notes": ["The limits are from vacancies of Ba, Cu, Ge and S; interstitial Ba, Cu, Ge and S; the antisites S on Ba, S on Cu, S on Ge, Ba on S, Ba on Cu, Cu on S, Ge on Ba, Ge on Cu, Cu on Ba, Cu on Ge and Ge on S. Net charges are in brackets, with any spin. With its electrons paired, each is taken at its usual charges, or, if it has none, at growing charges of both signs, up to one that is too great for it, and beyond 4 only as far as its ions' full charges lead. Unpaired electrons are tried where one of those states has a level for them. A listed state needn't be the defect's stable one anywhere in the gap, and at a high charge may include carriers that the host traps beside it. The supercell has 72 atoms, and its images lie 10.8 Å apart. There, at one mean-value k-point, away from Γ, VASP relaxed 96 defect structures with PBEsol, and then, with r²SCAN, each defect's best at each charge that it held. A relaxation stops, often at its first step in the second functional, once it is predicted to gain under 4 meV more in the first or 8 meV in the second, and that gain is counted. One that runs out of steps may have up to 50 meV left. The size correction (after Kumagai and Oba) uses a static permittivity of 10.3 to 10.4 by axis.", "A limit is the Fermi level at which the first of these native defects costs nothing, and says nothing of whether a dopant dissolves or is shallow.", "The remaining notes are on the crystal's structure and ground state.", "A measured crystal that otherwise matches it is reported with a distortion to a lower symmetry, which the calculated one lacks.", "r²SCAN puts Cu's and Ag's filled d levels too high, so such a compound's gap is typically 0.6 to 1.1 eV too narrow, and can close."], "structure": {"cell": {"a": 6.229, "c": 15.446}, "sites": [["Ba", "3a", 0.4318, 0, "1/3"], ["Cu", "6c", 0.0684, 0.4218, 0.4221], ["Ge", "3b", 0.2886, 0, "5/6"], ["S", "6c", 0.0461, 0.5306, 0.0528], ["S", "6c", 0.0944, 0.7632, 0.498]], "relaxed_in": "r²SCAN", "starting_structure": "a measured one from the Crystallography Open Database"}, "values": {"host_band_gap_eV": 2.39, "p_type_limit_above_valence_band_eV": 0.15, "n_type_limit_below_conduction_band_eV": 1.06, "growth_for_these_limits": "the best for each doping"}, "ground_state": {"method": "r²SCAN", "program": "our DFT code", "energy_above_hull_meV_per_atom": 0, "magnetic_order": "none"}, "notes_on_the_results": {"notes": ["Aligned by the mean electrostatic potential, HSE06's valence-band top lies 0.67 eV below r²SCAN's, and its conduction-band bottom 0.24 eV above r²SCAN's, whose gap is 1.48 eV with the supercell's settings. The chemical potentials are bounded by the crystal's competing phases, calculated in our DFT code with r²SCAN at 0 K. Any lower form of its own formula is ignored.", "p-type limit: 0.15 eV, counted from the valence-band top into the gap. With the Fermi level there, interstitial Cu (+) costs nothing. By HSE06's edges that is too near the edge to tell whether p-type doping is hindered. This is in the growth that favours p-type doping most, with chemical potentials, counted from the elements at 0 K, of −4.37 eV for Ba, −0.05 eV for Cu, −0.79 eV for Ge and −0.62 eV for S, in equilibrium with solid Ba₂GeS₄ (structure by analogy), solid Cu₃GeS₄ from Alexandria and solid BaCu₃S₃ from Alexandria. The limit depends on how stable solid Ba₂GeS₄ and solid Cu₃GeS₄ really are, for which only a predicted structure was used.", "In that growth, with the Fermi level at the valence-band top, the formation energies, in the order in which the donors would pin it, are −0.15 eV for interstitial Cu (+), 1.64 eV for interstitial Ba (2+), 1.74 eV for interstitial Ge (2+), 2.17 eV for the S vacancy (2+), 2.25 eV for S on Ge (2+), 1.24 eV for Cu on S (+), 5.11 eV for Ba on S (4+), 1.33 eV for Ge on Cu (+), 2.82 eV for Ba on S (2+), 4.36 eV for Ba on S (3+, spin 1/2), 1.57 eV for Ba on Cu (+), 1.66 eV for the S vacancy (+, spin 1/2), 2.47 eV for S on Ge (+, spin 1/2), 2.51 eV for interstitial Ge (+, spin 1/2), 3.24 eV for S on Cu (+), 3.27 eV for interstitial Ba (+, spin 1/2) and 4.38 eV for Ba on S (+, spin 1/2). Where a defect costs more at a greater charge, by these energies it never takes that charge with the Fermi level in the gap. Interstitial Cu (+) has 4 S at 2.37 to 2.63 Å and 2 Cu at 2.41 to 2.47 Å.", "n-type limit: 1.06 eV, counted from the conduction-band bottom into the gap. With the Fermi level there, the Cu vacancy (−) costs nothing. This is in the growth that favours n-type doping most, with chemical potentials, counted from the elements at 0 K, of −4.27 eV for Ba, 0.00 eV for Cu, −0.66 eV for Ge and −0.70 eV for S, in equilibrium with elemental Cu, solid Ba₂GeS₄ (structure by analogy) and solid BaCu₃S₃ from Alexandria.", "In that growth, with the Fermi level at the conduction-band bottom, the formation energies, in the order in which the acceptors would pin it, are −1.06 eV for the Cu vacancy (−), −1.34 eV for Cu on Ge (2−, spin 1/2), −1.22 eV for the Ba vacancy (2−), −1.46 eV for Cu on Ge (3−), −0.34 eV for interstitial S (2−), −0.23 eV for S on Ba (3−, spin 1/2), 0.11 eV for S on Ba (4−), 0.13 eV for the Ge vacancy (4−), 0.15 eV for the Ge vacancy (3−, spin 1/2), 0.21 eV for Cu on Ba (−), 0.45 eV for S on Ba (2−), 0.41 eV for interstitial S (−, spin 1/2), 0.86 eV for the S vacancy (2−), 2.40 eV for Cu on S (4−, spin 1/2), 1.91 eV for Cu on S (3−), 0.87 eV for the Ba vacancy (−, spin 1/2), 3.00 eV for Ba on S (3−, spin 1/2), 2.12 eV for Ge on S (2−), 2.18 eV for Cu on S (2−, spin 1/2), 4.97 eV for Ba on S (4−), 2.99 eV for Ba on S (2−), 1.52 eV for S on Ba (−, spin 1/2), 1.71 eV for Cu on S (−), 2.12 eV for Ge on S (−, spin 1/2) and 3.77 eV for Ba on S (−, spin 1/2). Where a defect costs more at a greater charge, by these energies it never takes that charge with the Fermi level in the gap. Around the Cu vacancy (−), its 4 nearest S (at first 2.33 to 2.39 Å away) move about 0.05 Å outwards.", "Interstitial Ge (4+), interstitial Ge (3+), S on Ba (2+), S on Ba (+), S on Cu (3+), S on Cu (2+), Cu on S (3+), Cu on S (2+), Ge on Ba (2+), Ge on Ba (+), Ge on Cu (3+) and Ge on Cu (2+) are left out, since each doesn't hold that charge here, and takes electrons from the valence band or from distant atoms. The S vacancy (−) is left out, since it doesn't hold that charge here, and gives electrons to the conduction band or to distant atoms. Whether a defect holds a charge was tested only in PBEsol or r²SCAN, so a state that is left out might be held with the Fermi level between r²SCAN's band edge and HSE06's. The p-type limit lies beyond r²SCAN's own band edge, so such a state could pin the Fermi level sooner. A hole or an electron in a wide orbital that is made of a band's own states is taken to move with that band's edge from r²SCAN to HSE06. The formation energies above include that change, which is 1.33 eV for the S vacancy (2+), 0.67 eV for the S vacancy (+, spin 1/2), 1.33 eV for S on Cu (+), 1.33 eV for Ba on S (4+), 0.67 eV for Ba on S (3+, spin 1/2) and 0.67 eV for the Ba vacancy (−, spin 1/2).", "The remaining notes are on the crystal's structure and ground state.", "The crystal's relaxation began in space group P3_1 with 24 atoms in the primitive cell, and ended within 0.03 Å of the higher symmetry of space group P3_121."]}, "run_times": {"this_property": ["Our DFT code, r²SCAN single point (24 atoms, 36 k-points): 27 s on 4 vCPUs (Intel Xeon Platinum 8259CL).", "Our DFT code, HSE06 single point with band energies (24 atoms, 36 k-points, bands at 1 k-point): 4.3 min on 16 vCPUs (AMD EPYC).", "Our DFT code, r²SCAN single point with band energies (24 atoms, 50 k-points, bands at 4 k-points): 38 s on 4 vCPUs (Intel Xeon Platinum 8488C).", "Our DFT code, r²SCAN DFPT Γ-point phonons, permittivity and Born charges with their ground state (24 atoms, 50 k-points, further k-points of its own for the field's response): 4.0 min on 16 vCPUs (AMD EPYC).", "pydefect, finite-size charge corrections, 138 runs: 2 to 4 s each on 4 vCPUs, summing to 4.9 min.", "Its runs, timed or not, include those on the perfect crystal, and any on an element, but not those behind its hull of competing phases."]}}